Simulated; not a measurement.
{"formula": "CuBe2GaSe4", "space_group": "I-42m", "property": "refractive index and optical absorption", "method": {"name": "r²SCAN by independent particles, moved to HSE06's gap, without excitons, local fields, phonons or spin–orbit coupling", "program": "dft", "known_error": "In our tests on 54 crystals with direct gaps over 1.2 eV, it missed the refractive index measured below the gap by 3% on average, while Abbe numbers were about a quarter too high, and absorption near the edge was often only half the measured."}, "notes": ["The onsets share the error of HSE06's gap. In our tests on 80 compounds of Cu or Ag, HSE06 missed the measured gap by 0.35 eV on average, and was usually too narrow.", "The remaining notes are on the crystal's structure and ground state.", "r²SCAN puts Cu's and Ag's filled d levels too high, so such a compound's gap is typically 0.6 to 1.1 eV too narrow, and can close."], "caution": "Some of these results are doubtful; see the notes after them.", "structure": {"cell": {"a": 5.371, "c": 10.768}, "sites": [["Cu", "2a", 0, 0, 0], ["Be", "4d", 0, 0.5, 0.25], ["Ga", "2b", 0, 0, 0.5], ["Se", "8i", 0.2481, 0.2481, 0.1355]], "relaxed_in": "r²SCAN", "starting_structure": "a calculated one, made by putting other elements into a structure from the Materials Project or the Crystallography Open Database and relaxing it with the learned potential PET-OMat"}, "values": {"refractive_index_at_long_wavelengths": 2.54, "electronic_permittivity": 6.46, "refractive_index_at_589_nm": 2.7, "refractive_index_at_589_nm_by_polarisation": {"across c": 2.7, "along c": 2.71}, "birefringence_at_long_wavelengths": 0.014, "birefringence_at_589_nm": 0.006, "abbe_number": 11, "onset_of_direct_absorption_at_1_per_μm_eV": 2.86, "onset_above_band_gap_eV": 0.08, "onset_of_direct_absorption_at_10_per_μm_eV": 3.41, "direct_absorption_at_589_nm_per_μm": 0, "efficiency_of_an_ideal_solar_cell_0.5_μm_thick_by_direct_absorption_percent": 5.9}, "ground_state": {"method": "r²SCAN", "program": "dft", "energy_above_hull_meV_per_atom": 26, "magnetic_order": "none"}, "notes_on_the_results": {"notes": ["Every transition is moved up by 0.74 eV, which makes the least direct gap 2.82 eV, as in HSE06. The band gap in HSE06 is 2.78 eV, and without phonons nothing is absorbed between the two.", "The transition across r²SCAN's least direct gap, at Γ, is allowed: its Kane energy 2|p|²/m is 5.2 eV, as a mean over polarisations (7.8 across c and 0.00 along c). That is summed over the 2 transitions within about 0.03 eV of the lowest.", "Some polarisation reaches 1 per μm at 2.84 eV, and at 3.17 eV all of them do, a spread of 0.33 eV. By axis, it is first reached at 2.84 eV across c and 3.17 eV along c.", "Up to 10 eV, the mean ε₂, smoothed, has peaks of 5.1 at 3.7 eV and 13 at 7.4 eV.", "Sunlight (AM1.5G) offers 3.3 mA/cm² above the band gap of 2.78 eV, of which a film 500 nm thick on a mirror, with no reflection at its front, absorbs 2.6. With only the radiative loss of a perfect absorber with that gap, a film's efficiency would be 5.9%.", "Spin–orbit coupling, which is left out, narrows the band gap by 0.07 eV, and may move the onsets by as much."]}, "run_times": {"this_property": ["HSE06 single point with band energies (8 atoms, 75 k-points, bands at 3 k-points): 39 s on 16 vCPUs (Intel Xeon).", "r²SCAN single point with independent-particle optics, 2 runs (8 atoms, 147 k-points): 11 s (1 k-point for the optics, 14 empty bands) and 81 s (31 empty bands) on 4 vCPUs (AMD EPYC).", "Together these used 17 vCPU-minutes."]}}